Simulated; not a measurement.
{"formula": "BaGaGe", "space_group": "P6_3/mmc", "property": "vacancy", "of": {"defect": "Ba vacancy", "charge": 0}, "method": {"name": "r²SCAN supercell, relaxed in a fixed cell", "program": "dft", "known_error": "In 25 pure metals the vacancy's energy was 0.3 eV from the measured one on average and up to 1.1 eV off; no alloy or metallic compound was checked, and of magnetic compounds only two oxides, whose O vacancies were 0.3 and 0.9 eV too high."}, "notes": ["An element's sites are numbered in the order in which the structure lists them."], "values": {"formation_energy_with_its_atom_put_in_its_element_eV": null, "element_as": null, "change_of_net_moment_muB": null}, "structure": {"cell": {"a": 4.33, "c": 20.593}, "sites": [["Ba", "2a", 0, 0, 0], ["Ba", "2b", 0, 0, 0.25], ["Ga", "4f", "1/3", "2/3", 0.1351], ["Ge", "4f", "1/3", "2/3", 0.6165]], "relaxed_in": "r²SCAN", "starting_structure": "a calculated one from the Materials Project"}, "ground_state": {"method": "r²SCAN", "program": "dft", "energy_above_hull_meV_per_atom": 0, "magnetic_order": "none"}, "notes_on_the_results": {"notes": ["Its energy isn't settled. The crystal itself has a lower form, into which the defect lets it relax. With the atom put back, the supercell of 84 atoms relaxes to 3 meV per atom under the crystal, or 0.22 eV in all. There Ga has moved furthest, by 0.47 Å, and to within 0.1 Å the space group is P-6m2. In a metal, so small a gain may come from the sampling of k-points. In a supercell of 84 atoms that repeats every 11.5 Å, the calculation gave 2.89 eV for the vacancy on Ba2, against bcc Ba (space group Im-3m). The vacancy is set against the supercell relaxed without it, which lies 0.22 eV under the undistorted crystal. A lone vacancy's energy in this crystal may be very different, so nothing here counts as a value. A learned potential (PET-OMat) gave DFT its first guess.", "The remaining notes are on the crystal's structure and ground state.", "An estimate puts this formula's other structure higher. It rests on a stored DFT result in the DFT code's r²SCAN+rVV10, shifted by a fit to the scale of the DFT code's r²SCAN. Only the shift depends on a structure that a learned potential relaxed."]}, "run_times": {"this_property": ["The learned potential PET-OMat, relaxations of a supercell with a vacancy (83 atoms, 2 defect positions): 58 s on 16 vCPUs (Intel Xeon).", "r²SCAN relaxation in a fixed cell, 6 runs (18 k-points): from 56 s (83 atoms, 5 steps) to 2.8 min (83 atoms, 7 steps) on 16 vCPUs (AMD EPYC), summing to 11 min.", "r²SCAN single point, 2 runs (12 atoms): 17 s (126 k-points) and 33 s (525 k-points) on 4 vCPUs (AMD EPYC).", "r²SCAN single point, 6 runs: from 44 s (83 atoms, 18 k-points) to 2.3 min (83 atoms, 75 k-points) on 16 vCPUs (AMD EPYC), summing to 9.5 min.", "Together these used 5.7 vCPU-hours.", "Its runs, timed or not, include those on the perfect crystal, but not any shared ones behind its element's energy."]}}